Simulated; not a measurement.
{"formula": "RbCuScBr6", "space_group": "P1", "property": "effective masses", "method": {"name": "r²SCAN+rVV10 without spin–orbit coupling or phonons, as the bare bands' conductivity masses, averaged over each edge's carriers at 300 K", "program": "The DFT code and BoltzTraP2 26.3.1"}, "notes": ["A carrier's mass is the harmonic mean over directions.", "The distance to the next band is the least at one k-point, among the states within 0.1 eV of the edge.", "The moments are held in their order, which a real crystal may have lost at 300 K. Another order, even of nearly the same energy, can halve or double a heavy mass.", "Values are capped at 50 mₑ. A heavier mass is only rough, and the interpolation's noise can make it far too light.", "The remaining notes are on the crystal's structure and ground state.", "Without a U, the gap in r²SCAN+rVV10 of a compound with moments on an open d shell can be several times too narrow.", "r²SCAN+rVV10 can choose the wrong magnetic order, or give one to a crystal that really has none."], "caution": "Some of these results are doubtful; see the notes after them.", "structure": {"cell": {"a": 6.59, "b": 6.629, "c": 7.002, "alpha": 94.28, "beta": 98.48, "gamma": 109.31}, "sites": [["Rb", "1a", 0, 0, 0], ["Cu", "1a", 0.8076, 0.3202, 0.4382], ["Sc", "1a", 0.4209, 0.6214, 0.5083], ["Br", "1a", 0.067, 0.5776, 0.2493], ["Br", "1a", 0.1336, 0.2873, 0.6292], ["Br", "1a", 0.4254, 0.8966, 0.7797], ["Br", "1a", 0.4961, 0.3566, 0.2294], ["Br", "1a", 0.6688, 0.9249, 0.3308], ["Br", "1a", 0.7307, 0.5178, 0.7195]], "relaxed_in": "r²SCAN+rVV10", "starting_structure": "a calculated one from the Alexandria database"}, "values": {"electron_mass_mₑ": 29, "electron_masses_by_direction_mₑ": {"along b": 11, "at 20° from the normal to the ab plane": "over 50", "at 24° from [10−1]": "over 50"}, "electron_density_of_states_mass_mₑ": 13, "effective_density_of_conduction_states_at_300_K_per_cm3": 1.2e+21, "distance_to_the_next_conduction_band_of_its_spin_eV": 2.28, "hole_mass_mₑ": 7.4, "hole_masses_by_direction_mₑ": {"at 14° from b": 3.6, "at 21° from [111]": 16, "at 21° from [10−1]": 16}, "hole_density_of_states_mass_mₑ": 6.6, "effective_density_of_valence_states_at_300_K_per_cm3": 4.2e+20, "distance_to_the_next_valence_band_of_its_spin_eV": 0.11}, "ground_state": {"method": "r²SCAN+rVV10", "program": "dft", "energy_above_hull_meV_per_atom": 52, "magnetic_order": "antiferromagnetic"}, "notes_on_the_results": {"notes": ["Electrons: 10.7 mₑ along b, 190 at 20° from the normal to the ab plane and 230 at 24° from [10−1], with a harmonic mean of 29.2. Their density-of-states mass, with all bands and valleys, is 12.9 mₑ. At the edge's own wavevector, the next band of its spin lies 2.44 eV higher. Among the states within 0.1 eV of the edge, that vertical distance falls to about 2.28 eV.", "The gap of these bands, 0.86 eV, is well under HSE06's, 2.02, but HSE06 can overstate the gaps of such compounds, so either may be the nearer.", "The magnetic cell is twice as large as the crystal's primitive cell. That folds the bands, so the next band can be the same one, brought from another wavevector.", "The remaining notes are on the crystal's structure and ground state.", "The crystal's relaxation moved far from the starting structure."], "on_the_method": {"known_error": "We have no test on magnets or on bands as narrow as its electrons' and holes', whose masses depend strongly on the functional, and whose real carriers often hop as small polarons."}}, "run_times": {"this_property": ["r²SCAN+rVV10 single point with band energies, 6 runs (18 atoms, 84 k-points, spin-polarised): from 17 s (bands at 7 k-points) to 2.6 min (bands at 320 k-points) on 16 vCPUs, summing to 8.3 min.", "BoltzTraP2, band interpolation and Boltzmann transport (18 atoms, 14 bands, 316 irreducible k-points): 8 s on 4 vCPUs (Intel Xeon).", "Together these used 2.2 vCPU-hours."]}}